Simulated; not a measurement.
{"formula": "Fe2O3", "space_group": "Ia-3", "property": "pair of antisites", "of": {"defect": "Fe and O on each other's sites", "ends_as": "another defect, in which an exchanged atom lies far from the site that it was given", "charge": 0}, "method": {"name": "r²SCAN+U (U = 2.5 eV on Fe) supercell, relaxed in a fixed cell", "program": "dft", "known_error": "It wasn't checked against measurement; in our tests larger cells changed it by up to 0.52 eV, and may change it by more where the two atoms aren't neighbours or leave their sites."}, "notes": ["Two nearby atoms of unlike elements, from among Fe and O, were exchanged in an antiferromagnetic supercell of 80 atoms that repeats every 9.4 Å, and all atoms were relaxed in the fixed cell.", "Only the neutral defect was calculated, though in a crystal with a gap a charged one may cost less.", "An element's sites are numbered in the order in which the structure lists them.", "The remaining notes are on the crystal's structure and ground state.", "A real form can lie above another if it is made at high pressure or temperature. DFT can also misrank two forms, as r²SCAN puts rutile above anatase, and hcp Co above bcc.", "In our tests on oxides, the gap in r²SCAN with a U missed measured ones by 0.5 eV on average, and was about as often too wide as too narrow.", "r²SCAN+U can choose the wrong magnetic order, or give one to a crystal that really has none."], "caution": "Some of these results are doubtful; see the notes after them.", "values": {"energy_to_exchange_two_nearby_atoms_eV": 8.84}, "structure": {"cell": {"a": 9.422}, "sites": [["Fe", "8a", 0, 0, 0], ["Fe", "24d", 0.284, 0, 0.25], ["O", "48e", 0.0944, 0.1424, 0.6314]], "relaxed_in": "r²SCAN+U (U = 2.5 eV on Fe)", "starting_structure": "a calculated one from the Materials Project"}, "ground_state": {"method": "r²SCAN+U", "program": "dft", "energy_above_hull_meV_per_atom": 39, "magnetic_order": "antiferromagnetic"}, "notes_on_the_results": {"notes": ["The cheapest pair that stays exchanged is Fe2–O (4.58 Å), whose exchange takes 8.84 eV.", "The exchanged O ends 1.8 Å and the exchanged Fe ends 1.3 Å from the site that it was given, so the energy is that of what the swap turns into, and not of a plain pair of antisites. The distances that shorten by 0.4 Å or more, to under 3.6 Å, are 1 Fe–O from 3.14 to 1.93 Å, 1 Fe–O from 2.69 to 1.93 Å, 1 Fe–Fe from 3.11 to 2.67 Å, 1 Fe–O from 3.61 to 2.02 Å, 2 Fe–O from 2.63 to 2.09 Å, 1 Fe–O from 3.31 to 2.08 Å and 34 more, which may include new bonds. In all, 2 Fe and 3 O move by 0.6 to 1.8 Å.", "The exchanged atoms' moments: Fe −3.2 μB, against −3.9 on its own site. Each is counted in a sphere whose size follows the atom's shortest bond, so part of a change can come from that. It has a net moment of 2.00 μB. The crystal's gap in r²SCAN+U is 2.12 eV, and the swap leaves 1.0 electrons in it, about 0.6 eV above the valence band, and 1.0 empty states in it, about 1.8 eV above the valence band. Further empty levels lie down to about 0.2 eV under the conduction band.", "With a U, electrons can settle in several states. Those beside the swap weren't fully searched, and no start moved an electron between atoms, so a lower state may have been missed.", "A learned potential (PET-OMat) gave DFT its first guesses, and looked for other minima only for other pairs. Also relaxed: Fe2–O (3.74 Å), 0.01 eV higher; Fe2–O (4.59 Å), 0.03 eV higher; Fe2–O (3.68 Å), 0.35 eV higher; Fe1–O (3.66 Å), 0.53 eV higher; Fe2–O (4.82 Å), 0.61 eV higher; Fe2–O (4.83 Å), 0.70 eV higher; Fe2–O (3.89 Å), 0.91 eV higher; another Fe2–O (3.89 Å), 0.95 eV higher; Fe2–O (4.85 Å), 1.01 eV higher; Fe2–O (3.69 Å), 1.52 eV higher; Fe2–O (3.86 Å), 1.84 eV higher; Fe2–O (4.80 Å), 2.02 eV higher; and 3 more. Fe1–O (2.06 Å), Fe2–O (2.08 Å), Fe2–O (1.98 Å), another Fe2–O (1.98 Å), another Fe2–O (2.08 Å), Fe2–O (1.97 Å), Fe1–O (2.00 Å), Fe1–O (2.07 Å), Fe2–O (2.11 Å), a third Fe2–O (2.08 Å), Fe1–O (2.02 Å), Fe2–O (4.00 Å), Fe1–O (2.03 Å), Fe2–O (1.96 Å), another Fe1–O (2.00 Å), Fe2–O (2.09 Å), Fe2–O (2.07 Å), another Fe2–O (4.04 Å), another Fe2–O (2.07 Å), Fe2–O (2.01 Å), Fe2–O (2.03 Å), another Fe2–O (2.03 Å), Fe2–O (4.24 Å), Fe2–O (2.10 Å), another Fe2–O (4.00 Å), Fe2–O (1.95 Å), a third Fe2–O (1.98 Å), a third Fe2–O (2.03 Å), another Fe2–O (4.24 Å), Fe2–O (4.01 Å), Fe2–O (3.73 Å), Fe2–O (3.56 Å), Fe2–O (3.92 Å), Fe2–O (3.55 Å), Fe2–O (3.52 Å), Fe1–O (3.82 Å), Fe2–O (3.54 Å), another Fe2–O (3.52 Å), another Fe2–O (3.55 Å), Fe1–O (3.74 Å), Fe2–O (4.05 Å), Fe1–O (3.68 Å), Fe1–O (3.72 Å), another Fe2–O (4.01 Å), another Fe1–O (3.68 Å), Fe1–O (3.80 Å), Fe1–O (4.25 Å), Fe1–O (4.21 Å), Fe1–O (4.22 Å), Fe2–O (4.22 Å), Fe2–O (4.27 Å), Fe2–O (4.21 Å), a third Fe2–O (4.01 Å), another Fe2–O (4.21 Å), Fe2–O (4.03 Å), Fe2–O (4.44 Å), Fe2–O (3.98 Å), Fe2–O (3.97 Å), Fe2–O (4.45 Å), Fe1–O (3.79 Å), Fe2–O (4.02 Å), a third Fe2–O (4.04 Å), Fe2–O (3.70 Å), Fe2–O (3.77 Å), Fe2–O (3.88 Å), Fe2–O (3.91 Å) and another Fe2–O (3.88 Å) don't count, since on relaxing one of the two atoms goes back to its own site, or to another site of its element, or a like atom takes the site that it left. But the exchange of Fe1–O (2.00 Å) then leaves another defect, with an atom of O 2.1 Å from the nearest O site. That takes only about 3.2 eV, on the relaxation's k-points and with no further check, so the crystal may disorder more easily than its swap suggests. Further pairs were relaxed only with that potential, which puts another Fe2–O (3.97 Å), Fe2–O (3.99 Å), a third Fe2–O (3.97 Å) and 8 more higher, though it can misrank them. The relaxation kept any symmetry that the pair has, which may be all that stops its atoms from going back.", "The remaining notes are on the crystal's structure and ground state.", "The crystal lies 39 meV per atom above another structure of this formula, a measured one (COD 2101167) in space group R-3c.", "In its magnetic order, a distortion strains the crystal by up to 0.6% and shifts atoms by up to 0.04 Å, which is averaged out in the structure that is given."]}, "run_times": {"this_property": ["The learned potential PET-OMat, relaxations of a supercell with an antisite pair, 2 runs (80 atoms): 4.2 min (56 defect positions) and 4.4 min (38 defect positions) on 16 vCPUs.", "r²SCAN+U relaxation in a fixed cell, 92 runs (80 atoms, 8 k-points, spin-polarised): from 67 s (5 steps) to 13 min (48 steps) on 16 vCPUs, summing to 7.3 h.", "r²SCAN+U single point, 89 runs (80 atoms, spin-polarised): from 21 s to 2.6 min (both of those: 8 k-points) on 16 vCPUs (AMD EPYC), summing to 1.7 h.", "Together these used 147 vCPU-hours.", "Its runs, timed or not, include those on the perfect crystal."]}}